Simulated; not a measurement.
{"formula": "MgZrPd2Sb2", "space_group": "I-42d", "property": "large polarons", "method": {"name": "r²SCAN, by Fröhlich's model and Feynman's solution of it, from the band masses, the Born charges and the vibrations at Γ", "program": "dft", "known_error": "In our tests on six simple semiconductors and halides, the electrons' coupling lay within 20% of the value that follows from measurements in five (listed by Devreese, arXiv:cond-mat/0004497) and was half of it in CuCl (whose measured phonon we took from memory), and holes, edges of d or f bands and compounds of Pb, Bi or Po weren't tested."}, "notes": ["Spin–orbit coupling is left out. Where an edge is made of the levels of Sb, other than s levels, it can change that carrier's mass severalfold, and the other values change with the mass.", "Masses are in electron masses, at the polar phonons' energy from each band edge, and α is the Fröhlich coupling. The model leaves out short-range forces, which can trap a carrier whatever its α.", "Here k is in the reciprocal vectors of the cell that is given."], "caution": "Some of these results are doubtful; see the notes after them.", "structure": {"cell": {"a": 6.329, "c": 12.722}, "sites": [["Mg", "4a", 0, 0, 0], ["Zr", "4b", 0, 0, 0.5], ["Pd", "8d", 0.2576, 0.25, 0.125], ["Sb", "8c", 0, 0, 0.2469]], "relaxed_in": "r²SCAN", "starting_structure": "a calculated one from the Open Quantum Materials Database"}, "values": {"electron_frohlich_coupling": null, "electron_polaron_binding_meV": null, "electron_polaron_mass_m_e": null, "hole_frohlich_coupling": 0.113, "hole_polaron_binding_meV": 3.0, "hole_polaron_mass_m_e": 0.3, "mean_longitudinal_polar_phonon_meV": 27}, "ground_state": {"method": "r²SCAN", "program": "dft", "energy_above_hull_meV_per_atom": 0, "magnetic_order": "none"}, "notes_on_the_results": {"notes": ["ε∞ is 19.03 and ε₀ is 23.2, and 1/ε∞ − 1/ε₀, as a mean over directions, is 0.00953. The longitudinal polar modes that screen most lie at about 27 meV.", "Electrons, at a point near k = (0, 0, 0.44): the conductivity mass is 0.70, and α uses ⟨√m⟩² = 0.86. Summed over the polar modes, α is 0.20, and with a mean phonon of 27 meV the length √(ħ/2mω) is 12.9 Å. The polaron is bound by 5.3 meV, and its mass is 0.73. With the band's anisotropy, the coupling adds to the polaron's mass, to first order, as α = 0.28 would in a round band. By direction and band, the masses run from about 0.41 to 18 or more, so one mass stands for them only roughly. The conductivity mass and the polaron's mass are unsure, since they depend on how the band is interpolated and averaged between the calculated directions. Another valley at a point near k = (0.53, 0, 0), 0.13 eV further from the gap, is left out. None of these numbers for the electrons counts as a value, since in some directions their band turns back short of the energy at which its mass is fitted, so that the fitted masses jump from one direction to the next.", "Holes, at Γ: the conductivity mass is 0.29, and α uses ⟨√m⟩² = 0.28. Summed over the polar modes, α is 0.11, and with a mean phonon of 27 meV the length √(ħ/2mω) is 22.7 Å. The polaron is bound by 3.0 meV, and its mass is 0.30.", "Each band within 0.12 eV of an edge is calculated out to 0.4 Å⁻¹ from it, and interpolated smoothly between the calculated directions. The conductivity mass is from the carriers' mean squared speed in those bands, by Boltzmann's weights. Their kT is set to two fifths of the phonons' energy, so that a parabolic band's current would be carried at that energy.", "For the coupling and the range of masses, a band is taken as a parabola in each direction, which understates α and the polaron's mass where it flattens further out. Where it doesn't reach the phonons' energy, the parabola is fitted where it comes nearest to that, and is rough. In the coupling, a split-off band counts by its Boltzmann factor at 300 K, or is left out if it's over 0.04 eV away and flat in some direction. A polaron's mass is the conductivity mass times the factor that Feynman's whole solution gives for the ellipsoid that best fits its band.", "With so narrow a calculated gap, ε∞ and a light band's mass can be far off, and the polarons' values with them.", "The remaining notes are on the crystal's structure and ground state.", "Without spin–orbit coupling, a narrow gap in r²SCAN of a compound of Sb, Te, Hg or Tl can be too wide as well as too narrow."]}, "run_times": {"this_property": ["r²SCAN DFPT Γ-point phonons, permittivity and Born charges with their ground state (12 atoms, 147 k-points, 8×8×8 k-mesh for the density and further k-points of its own for the field's response): 2.0 min on 16 vCPUs (AMD EPYC).", "r²SCAN single point with band energies, 6 runs (12 atoms, 5×5×5 k-mesh): from 12 s (bands at 1 k-point) to 33 s (bands at 49 k-points) on 4 vCPUs (AMD EPYC), summing to 2.2 min.", "Together these used 41 vCPU-minutes."]}}